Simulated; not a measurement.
{"material": "amorphous Ti₆₁Nb₃₉ oxide", "family": "optical oxide films and glasses", "design": {"base": "Nb", "second": "Ti", "second_percent": 61, "third": null, "third_percent": 0, "fourth": null, "fourth_percent": 0}, "nominal_atomic_percent": {"Nb": 12.21, "O": 68.7, "Ti": 19.09}, "method": "The learned potential PET-MAD-S 1.6 cooled 6 melts of about 99 atoms (starting temperature 3100 to 3700 K) at 68 to 82 K/ps, with its pressure corrected to DFT's, to 45% of their starting temperature, and then to 300 K in a few ps. r²SCAN+rVV10 then relaxed each glass's atoms and volume at 0 K. Springs kept the hot anions from pairing. So fast a quench leaves more disorder than a real glass has, and the composition may really crystallise or unmix. VASP then calculated the cells in r²SCAN+rVV10 at one k-point, without spin. A cell counts as relaxed if no force is over 0.15 eV/Å. A learned potential proposes how the ions follow a strain or a field, and directions in which it slides are pinned. That can leave one cell's modulus a fifth too high. The moduli are Voigt's averages, an upper bound. Neighbours are counted within 1.32 times the cation's usual distance to its three nearest anions, and their means are over the cations. The mean bond length averages each kind of bond's median. The formation energy is from the elements' crystals and molecules, whose runs had their own cutoff and k-meshes, with no correction. The electrons' responses are plain r²SCAN's. The spectrum is of independent electrons on a finer mesh, with the empty bands raised by HSE06's shift. Tauc's line is fitted where α is 30,000 to 200,000 per cm, and no gap is given where it ends well below the cells' lowest transitions. The index is at 633 nm, from ε∞ in a finite field, with that spectrum's dispersion.", "check_against_measurements": {"summary": "Against measurements on dense films and bulk glasses of oxides and oxynitrides, this method's mean error, and its root-mean-square error in a change, were: density 1% low and 5% (45 cases); Young's modulus 18% low and 21% (29 cases); index 1% high and 3% (34 cases); dielectric constant κ 3% low and 37% (76 cases); Tauc gap 13% low and 23% (31 cases, and 1 with no value). Over amorphous materials of all sorts, they were 1% high and 2% for 50 bond lengths, and 1% high and 13% for 53 coordination numbers. No formation energy or thermal conductivity was compared.", "properties": {"density": {"bar": "met", "least_change_taken_as_resolved": "12%"}, "Young's modulus": {"bar": "missed, with an error in a change of 21% (23% among films), against a bar of 11% and 64% for predicting no change", "least_change_taken_as_resolved": "26%"}, "refractive index": {"bar": "missed, with an error in a change of 4.1% among films, against a bar of 3.5% and 19% for predicting no change", "least_change_taken_as_resolved": "7%"}, "dielectric constant κ": {"bar": "missed, with an error in a change of 37% (45% among films), against a bar of 15% and 90% for predicting no change", "least_change_taken_as_resolved": "57%"}, "Tauc gap": {"bar": "missed, with an error in a change of 23%, against a bar of 9% and 39% for predicting no change", "least_change_taken_as_resolved": "26%"}, "mean bond length": {"bar": "missed, with an error in a change of 2.7% among films, against a bar of 2% and 22% for predicting no change", "least_change_taken_as_resolved": "4%"}, "mean coordination number": {"bar": "missed, with an error in a change of 13% (15% among films), against a bar of 10% and 69% for predicting no change", "least_change_taken_as_resolved": "17%"}}}, "density_g_per_cm3": {"mean": 4.191, "standard_error": 0.029, "cells": 6}, "youngs_modulus_gpa": {"mean": 95.292, "standard_error": 4.578, "cells": 6}, "refractive_index": {"mean": 2.34, "standard_error": 0.012, "cells": 4}, "static_dielectric_constant": {"mean": 28.578, "standard_error": 1.111, "cells": 4}, "tauc_gap_ev": {"mean": 4.061, "standard_error": 0.015, "cells": 4}, "mean_coordination": {"mean": 5.624, "standard_error": 0.018, "cells": 6}, "mean_bond_length_angstrom": {"mean": 1.942, "standard_error": 0.003, "cells": 6}, "formation_energy_ev_per_atom": {"mean": -3.098, "standard_error": 0.006, "cells": 6}, "reuss_lower_bound_on_youngs_modulus_gpa": 79.553, "neighbours": {"Nb": {"O": {"number": 5.889, "median_distance_angstrom": 1.975}}, "O": {"Nb": {"number": 1.039, "median_distance_angstrom": 1.975}, "Ti": {"number": 1.525, "median_distance_angstrom": 1.92}}, "Ti": {"O": {"number": 5.456, "median_distance_angstrom": 1.92}}}, "spectrum": {"note": "Near and below the gap it includes the defect states that so fast a quench leaves.", "photon_energy_ev": [3.1, 3.6, 4.1, 4.6, 5.1, 5.6, 6.1, 6.6, 7.1], "epsilon_2": [0.0, 0.0, 0.049, 1.59, 4.745, 6.961, 7.114, 6.55, 5.944]}, "notes_on_the_results": {"remarks": ["HSE06's highest filled and lowest empty levels at Γ, which may be a defect's, lie 4.02, 4.19, 4.01, 4.12 eV apart in the cells. It puts the six levels on each side of the gap 1.13 eV further apart, on average, than r²SCAN does.", "Tauc's line is fitted to the cells' mean r²SCAN spectrum of independent electrons, raised by that much, where α is 30,000 to 200,000 cm⁻¹. α first reaches 10,000 cm⁻¹ at 4.25 eV and 100,000 cm⁻¹ at 4.55 eV.", "The cells' own indices are 2.314, 2.373, 2.337, 2.335, and those cells' mean density is 4.217 g/cm³."]}, "run_times": ["melt and quench on the learned potential PET-MAD-S 1.6 (with VASP's single points, to correct its pressure), 6 runs (99 atoms): 5,924 to 7,770 s each on 4 vCPUs (AMD EPYC).", "r²SCAN+rVV10 relaxation in VASP, 6 runs (99 atoms): 345 to 3,491 s each on 16 vCPUs (AMD EPYC, Intel Xeon).", "r²SCAN response to a field in VASP, 4 runs (99 atoms): 1,299 to 3,064 s each on 16 vCPUs (AMD EPYC, Intel Xeon).", "r²SCAN+rVV10 force constants in VASP, 4 runs (99 atoms): 903 to 1,934 s each on 16 vCPUs (AMD EPYC, Intel Xeon).", "r²SCAN+rVV10 elastic constants in VASP, 6 runs (99 atoms): 1,286 to 4,042 s each on 16 vCPUs (AMD EPYC, Intel Xeon).", "HSE06 levels in VASP, 4 runs (99 atoms): 243 to 358 s each on 16 vCPUs (AMD EPYC, Intel Xeon).", "r²SCAN optical spectrum in VASP, 4 runs (99 atoms): 573 to 995 s each on 16 vCPUs (AMD EPYC, Intel Xeon)."]}